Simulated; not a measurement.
{"series": "Knocking Si off a rearranged form of bare β-Si₃N₄(0001), from atom 106", "what_changes": "the kick's angle from the normal, at one azimuth", "about": "These values are gathered from the members' own records, and the series may have further members that aren't given here. A pair of members is compared in the methods that have both. The methods disagree on it if two put it in opposite orders, each by more than any stated margin, and it's otherwise too close to tell if one is within that margin. Signs are counted likewise. A percentage is null where the mean size is within the margin. Agreement between methods doesn't show that they're right.", "quantities": [{"quantity": "the least kick that takes it off, in eV", "methods_and_checks": ["Molecular dynamics in r²SCAN in VASP, on few k-points, with each threshold found to within 3%. Where surfaces are compared, each has one site, chosen for its few bonds to the host, and beside a foreign atom if any is. It needn't be the easiest site. A group's atoms all get the same velocity, and the threshold for a recoil of just one of them could be quite different. A sample was searched again in other functionals. Three thresholds in r²SCAN were checked against electron-beam damage. A threshold's largest part is the energy to free an atom, which was checked by 24 elements' cohesive energies, without zero-point or spin–orbit terms. In r²SCAN those are a mean of 0.36 eV (6%) off, and the differences between elements 0.51 eV (25%), of which 94% have the right sign. The three thresholds meet the marks that were set beforehand, and those differences miss theirs, of 20%. Neither check has a surface of this sort, so it's unchecked."], "members": [{"member": "0°", "note": "SiN leaves. After a weaker kick it comes back while moving fast sideways, and might then bounce off. Its own record lists doubts.", "r²SCAN": 17.4}, {"member": "25°", "note": "SiN leaves.", "r²SCAN": 19.2}, {"member": "50°", "note": "SiN leaves. It probably has to squeeze past another atom. After a weaker kick it comes back while moving fast sideways, and might then bounce off.", "r²SCAN": 22.0, "PBEsol": 22.0, "RPBE": 20.6}]}, {"quantity": "the frozen removal energy, in eV", "methods_and_checks": ["In VASP, on few k-points. The energy to take the kicked atoms far away with every atom frozen, theirs and the slab's, as single points on the r²SCAN structure. The slab and the free atoms are each neutral, and each the lowest that a few starting spins led to. The other methods start from r²SCAN's electronic states, and only rVV10 has long-range dispersion. Nothing relaxes, so it's more than a desorption energy. It can't be measured."], "members": [{"member": "0°", "note": "Its own record lists doubts.", "r²SCAN": 13.12, "r²SCAN+rVV10": 13.3, "PBEsol": 13.82, "RPBE": 12.21, "HSE06": 13.29}, {"member": "25°", "r²SCAN": 13.12, "r²SCAN+rVV10": 13.3, "PBEsol": 13.82, "RPBE": 12.21, "HSE06": 13.29}, {"member": "50°", "r²SCAN": 13.12, "r²SCAN+rVV10": 13.3, "PBEsol": 13.82, "RPBE": 12.21, "HSE06": 13.29}], "agreement": {"margin": 0.1, "all methods": {"on_each_member's_sign": {"agree": 3, "disagree": 0}, "on_each_pair's_order": {"agree": 0, "disagree": 0, "too_close_to_tell": 3}}, "r²SCAN+rVV10 against r²SCAN": {"on_each_member's_sign": {"agree": 3, "disagree": 0}, "on_each_pair's_order": {"agree": 0, "disagree": 0, "too_close_to_tell": 3}, "mean_difference": 0.18, "mean_absolute_difference_as_percent_of_the_mean_size": 1.4, "mean_absolute_difference_in_changes_between_members_as_percent_of_their_mean_size": null}, "PBEsol against r²SCAN": {"on_each_member's_sign": {"agree": 3, "disagree": 0}, "on_each_pair's_order": {"agree": 0, "disagree": 0, "too_close_to_tell": 3}, "mean_difference": 0.7, "mean_absolute_difference_as_percent_of_the_mean_size": 5.3, "mean_absolute_difference_in_changes_between_members_as_percent_of_their_mean_size": null}, "RPBE against r²SCAN": {"on_each_member's_sign": {"agree": 3, "disagree": 0}, "on_each_pair's_order": {"agree": 0, "disagree": 0, "too_close_to_tell": 3}, "mean_difference": -0.91, "mean_absolute_difference_as_percent_of_the_mean_size": 6.9, "mean_absolute_difference_in_changes_between_members_as_percent_of_their_mean_size": null}, "HSE06 against r²SCAN": {"on_each_member's_sign": {"agree": 3, "disagree": 0}, "on_each_pair's_order": {"agree": 0, "disagree": 0, "too_close_to_tell": 3}, "mean_difference": 0.17, "mean_absolute_difference_as_percent_of_the_mean_size": 1.3, "mean_absolute_difference_in_changes_between_members_as_percent_of_their_mean_size": null}}}]}